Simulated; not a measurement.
{"formula": "VS2", "space_group": "P6_3/mmc", "property": "refractive index and optical absorption", "method": {"name": "r²SCAN+rVV10 by independent particles, moved to HSE06's gap, without excitons, local fields, phonons or spin–orbit coupling", "program": "dft", "known_error": "We have no test on magnets, and in our tests on 54 other crystals with direct gaps over 1.2 eV, it missed the refractive index measured below the gap by 3% on average."}, "notes": ["In a magnet one shift for all transitions is crude, and those within an ion's own shell, which colour many such crystals, are missing. Local fields would lower the index and the absorption most for light polarised perpendicular to its layers. In our tests on four layered semiconductors, that index less the one within the layers was 0.2 to 0.6 too high, so a large birefringence may be half the real one, and a small one many times too small or of the wrong sign.", "HSE06 can open a false gap in a magnetic chalcogenide, pnictide or intermetallic compound of V, Cr, Fe, Co or Ni that is really a metal, or make a real gap far too wide: in one of our tests three times the measured one.", "The onsets share the error of HSE06's gap. In our tests on 44 magnetic insulators of 3d metals, HSE06 missed the measured gap, mostly an edge of absorption, by 0.7 eV on average, and was usually too wide.", "The remaining notes are on the crystal's structure and ground state.", "r²SCAN+rVV10 can choose the wrong magnetic order, or give one to a crystal that really has none."], "caution": "The crystal's structure or ground state is in some doubt; see the notes after the results.", "values": {"refractive_index_at_long_wavelengths": 3.76, "electronic_permittivity": 14.1, "refractive_index_at_589_nm": 3.59, "refractive_index_at_589_nm_by_polarisation": {"across c": 3.83, "along c": 3.05}, "birefringence_at_long_wavelengths": 0.803, "birefringence_at_589_nm": 0.777, "abbe_number": null, "onset_of_direct_absorption_at_1_per_μm_eV": 0.92, "onset_above_band_gap_eV": 0.22, "onset_of_direct_absorption_at_10_per_μm_eV": 1.47, "direct_absorption_at_589_nm_per_μm": 26, "efficiency_of_an_ideal_solar_cell_0.5_μm_thick_by_direct_absorption_percent": 20.3}, "structure": {"cell": {"a": 3.174, "c": 12.196}, "sites": [["V", "2c", "1/3", "2/3", 0.25], ["S", "4f", "1/3", "2/3", 0.6286]], "relaxed_in": "r²SCAN+rVV10", "starting_structure": "a calculated one from the Alexandria database"}, "ground_state": {"method": "r²SCAN+rVV10", "program": "dft", "energy_above_hull_meV_per_atom": 14, "magnetic_order": "antiferromagnetic"}, "notes_on_the_results": {"notes": ["Every transition is moved up by 0.12 eV, which makes the least direct gap 0.92 eV, as in HSE06. The band gap in HSE06 is 0.71 eV, and without phonons nothing is absorbed between the two.", "The transition across r²SCAN+rVV10's least direct gap, at K, is weak: its Kane energy 2|p|²/m is 0.86 eV, as a mean over polarisations (1.3 across c and 0.00 along c). No transition at that point up to 3.0 eV higher has a mean Kane energy of 1 eV.", "Some polarisation reaches 1 per μm at 0.92 eV, and at 1.29 eV all of them do, a spread of 0.37 eV. By axis, it is first reached at 0.92 eV across c and 1.29 eV along c.", "Up to 8 eV, the mean ε₂, smoothed, has peaks of 16 at 2.4 eV and 18 at 4.1 eV.", "Light of 589 nm lies above the direct gap, so the index there is the real part of a complex one, which we haven't tested and which can change fast with the wavelength. The mean index doesn't rise from 656 nm to 486, where it is 3.91 and 3.06, so it has no Abbe number.", "Sunlight (AM1.5G) offers 60.4 mA/cm² above the band gap of 0.71 eV, of which a film 500 nm thick on a mirror, with no reflection at its front, absorbs 51.9 by direct transitions. With only the radiative loss of a perfect absorber with that gap, a film's efficiency would be 20.3%.", "The remaining notes are on the crystal's structure and ground state.", "Calculated moments can open a gap as narrow as this crystal's in one that is really a metal, as r²SCAN's do in TaSe₂, though a real gap may also be wider."]}, "run_times": {"this_property": ["HSE06 single point with band energies, 2 runs (6 atoms, 98 k-points, spin-polarised): 22 s (bands at 3 k-points) and 25 s (bands at 6 k-points) on 16 vCPUs (AMD EPYC).", "PBEsol+U single point, 4 runs (6 atoms, 50 k-points, spin-polarised): 6 to 10 s each on 4 vCPUs (AMD EPYC), summing to 32 s.", "PBEsol+U search for the lowest filling of the orbitals (6 atoms, 50 k-points, spin-polarised, light settings): 6 s on 4 vCPUs (AMD EPYC).", "HSE06 single point with band energies (6 atoms, 98 k-points, bands at 6 k-points, spin-polarised): 64 s on 16 vCPUs (AMD EPYC).", "r²SCAN+rVV10 single point with independent-particle optics, 2 runs (6 atoms, 432 k-points, spin-polarised): 23 s (1 k-point for the optics, 19 empty bands) and 3.3 min (32 empty bands) on 4 vCPUs (AMD EPYC).", "Together these used 47 vCPU-minutes."]}}